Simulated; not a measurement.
{"formula": "CePd2Al2", "space_group": "P4/nmm", "property": "phonon-limited electrical resistivity", "method": {"name": "An attempt at harmonic phonons and their coupling to each spin's electrons by linear response in PBEsol, without spin–orbit coupling, and then at the Boltzmann equation with the spins held as they came out, whose result our own script scales to the converged plasma energies", "program": "dft"}, "notes": ["Magnons and disorder of the spins are left out. They add to the resistivity and mix the two spins' currents, the more so the nearer the ordering temperature is, which isn't calculated here. PBEsol treats the f electrons of Ce as ordinary band electrons, which is wrong where they are nearly localised. Spin–orbit coupling, which mixes the spins, is left out too, and may matter with Ce.", "These numbers are for spins that are held in order, which can itself make directions differ. If the real crystal orders only below 300 K, or not at all, then at 300 K its current isn't polarised, and any disordered moments may scatter more than the phonons do.", "It's in PBEsol since we don't run r²SCAN's linear response on magnets.", "The remaining notes are on the crystal's structure and ground state.", "r²SCAN leaves the 4f electron of trivalent Ce at the Fermi level, which can make an insulator a metal. A partly filled 4f shell has several states in r²SCAN, and a calculation can end in one that is up to 0.1 eV per atom above the lowest.", "r²SCAN can give a metal moments that are too large, or that the real one lacks, and can choose the wrong order."], "caution": "Some of these results are doubtful; see the notes after them.", "structure": {"origin_choice": 2, "cell": {"a": 4.372, "c": 10.081}, "sites": [["Ce", "2c", 0.25, 0.25, 0.249], ["Pd", "2a", 0.75, 0.25, 0], ["Pd", "2c", 0.25, 0.25, 0.6305], ["Al", "2b", 0.75, 0.25, 0.5], ["Al", "2c", 0.25, 0.25, 0.877]], "relaxed_in": "r²SCAN", "starting_structure": "a measured one from the Crystallography Open Database"}, "values": {"resistivity_300K_microohm_cm": null}, "ground_state": {"method": "r²SCAN", "program": "dft", "energy_above_hull_meV_per_atom": 7, "magnetic_order": "ferromagnetic", "kind_of_order_is_decided_in_this_method": false}, "notes_on_the_results": {"notes": ["No value is given. PBEsol loses or turns 40% of its moments, so the response would be of another state than the ground state's. Either state may be the real one.", "Its moments change by 100% with the smearing and k-points of the linear response, so they are too fragile for it. The run's numbers follow all the same. They may be far off.", "The DFT code relaxed the crystal again in PBEsol, starting from the ground state's magnetic order, where its volume is 3.9% smaller and its cell's proportions change by 5%. The moments within its atoms' spheres are 41% below the ground state's, and its net moment is 0.76 μB per formula unit, against the ground state's 1.27. Linear response gave its harmonic phonons and their coupling to each spin's electrons, on a mesh that stands for a supercell 12 Å wide.", "With the spins held as they came out, the Boltzmann equation gives a perfect crystal 63.3 μΩ cm from phonons at 300 K, as the inverse of its mean conductivity. It is 48.1 in the plane of a and b, and 173 along c. The mean free path, weighted by the current, is 2.41 nm. That is so short that a real crystal's resistivity would begin to saturate.", "Carriers, in PBEsol: those of each spin have a plasma energy of 2.02 eV and 0.99 states per eV per atom, with λ = 0.43 and λ_tr = 0.51. λ_tr counts each collision by how much it turns the current.", "The two spins conduct alike along every direction, so the current isn't polarised.", "By Drude's formula, the resistivity is scaled from the plasma energies on the Fermi surface's mesh to the converged ones. On half as many points along each axis of that mesh, it differs by up to 2%. For any spin that carries much of the current, the full mesh's density of states is within 3% of the converged one. The phonons' own mesh wasn't refined. At q = (0, 0, 0.5), q = (0.5, 0, 0.5) and q = (0.5, 0.5, 0.5) in the reciprocal axes of the cell that is given, where a distortion would double the primitive cell, the phonons are merely interpolated, so an instability there could be missed.", "The remaining notes are on the crystal's structure and ground state.", "The magnetic order is undecided, since the lowest states are too close to rank with confidence."], "on_the_method": {"known_error": "It leaves out magnons and disorder of the spins, and in our tests it gave 0.24 to 0.79 times the measured resistivities of seven magnets that are ordered at 300 K, and Fe's current a polarisation of 21%, against 77% measured in a film (arXiv:2412.20531), but no crystal in those tests has f electrons among its bands. Those runs had passed the checks that this one failed."}}, "run_times": {"this_property": ["PBEsol single point, 2 runs (10 atoms, spin-polarised): 18 s (64 k-points) and 40 s (486 k-points) on 4 vCPUs (Intel Xeon).", "PBEsol relaxation (10 atoms, 196 k-points, spin-polarised, 6 steps): 15 s on 16 vCPUs (Intel Xeon).", "PBEsol DFPT electron–phonon coupling with its ground state and Boltzmann resistivity (10 atoms, 216 k-points, 8-point q-mesh, 4,096-point fine k- and q-mesh, spin-polarised): 14 min on 60 vCPUs (AMD EPYC).", "Together these used 14 vCPU-hours."]}}